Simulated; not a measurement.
{"formula": "Ba2Zr7O16", "space_group": "R-3", "property": "point defect", "of": {"defect": "interstitial H"}, "method": {"name": "HSE06 supercell at one k-point, with the atoms held where r²SCAN left them after a search in PBEsol, and corrected for its size", "program": "VASP 6.6.1, with our DFT code for the band gap and the permittivities, and pydefect 0.10.1 for the correction", "known_error": "Hydrogen's levels were 0.09 eV from measured ones on average in eight semiconductors, though in wide gaps it came out deep where a shallow state is also seen."}, "notes": ["Charges from +1 to −1 were calculated, in a supercell of 75 atoms whose images lie 9.8 Å apart. There, at one mean-value k-point, away from Γ, VASP relaxed eleven defect structures with PBEsol, and then, with r²SCAN, the best at each charge that the defect held. A relaxation stops, often at its first step in the second functional, once it is predicted to gain under 4 meV more in the first or 8 meV in the second, and that gain is counted. One that runs out of steps may have up to 50 meV left. The size correction (after Kumagai and Oba) uses a static permittivity of 21 to 24 by axis.", "Only its likeliest places were calculated, so a lower one may have been missed. Only the nearest neighbours are listed, so longer bonds may be left out.", "The remaining notes are on the crystal's structure and ground state.", "The gap in r²SCAN is typically 20 to 30% too narrow, by our tests."], "caution": "Some of these results are doubtful; see the notes after them.", "values": {"host_band_gap_eV": 5.42, "stable_charges": [1, -1], "transition_levels": [{"charges": "+1/-1", "above_valence_band_eV": 4.0, "below_conduction_band_eV": 1.43}]}, "structure": {"cell": {"a": 6.479, "c": 27.197}, "sites": [["Ba", "6c", 0, 0, 0.3337], ["Zr", "3a", 0, 0, 0], ["Zr", "18f", 0.0021, 0.3689, 0.8837], ["O", "6c", 0, 0, 0.2342], ["O", "6c", 0, 0, 0.4315], ["O", "18f", 0.0054, 0.2693, 0.9551], ["O", "18f", 0.0132, 0.2889, 0.1374]], "relaxed_in": "r²SCAN", "starting_structure": "a calculated one from the Materials Project"}, "ground_state": {"method": "r²SCAN", "program": "our DFT code", "energy_above_hull_meV_per_atom": 34, "magnetic_order": "none"}, "notes_on_the_results": {"notes": ["VASP then ran HSE06 on four of the defect's structures and on the perfect cell, with the atoms held. Those are the states that were stable in r²SCAN or might become so, and the hybrid hasn't tested any other charge. The valence-band top is the perfect cell's highest level, moved by r²SCAN's step from its k-point to the true top, and the gap of 5.4 eV is HSE06's by our DFT code.", "As the Fermi level rises through the gap, the defect's charge goes from +1 to −1. (+1/−1) lies 4.00 eV above the valence-band top and 1.43 eV below the conduction-band bottom. It takes more than one electron at once (negative U), and there the charge 0 lies 1.00 eV higher.", "Counting from the valence-band top, the study from r²SCAN's energies, in the same gap, has (+1/−1) at 3.90 eV.", "At a charge of +1, it has 1 O at 1.01 Å. At a charge of −1, it has 8 O at 2.16 to 2.61 Å and 6 Zr at 2.20 to 2.63 Å.", "HSE06 often makes so wide a gap too narrow, by a few tenths of an eV or, in the widest, by over 2 eV, so levels may lie further from one edge or both than is given, and one just inside the true gap may be missed."]}, "run_times": {"this_property": ["Our DFT code, r²SCAN single point (25 atoms, 32 k-points): 13 s on 4 vCPUs (Intel Xeon Platinum 8259CL).", "Our DFT code, HSE06 single point with band energies (25 atoms, 25 k-points, bands at 4 k-points): 82 s on 16 vCPUs (AMD EPYC).", "Our DFT code, r²SCAN single point with band energies (25 atoms, 81 k-points, bands at 4 k-points): 16 s on 4 vCPUs (AMD EPYC).", "Our DFT code, r²SCAN DFPT Γ-point phonons, permittivity and Born charges with their ground state (25 atoms, 32 k-points, further k-points of its own for the field's response): 55 s on 16 vCPUs (Intel Xeon).", "pydefect, finite-size charge corrections, 17 runs: 2 to 4 s each on 4 vCPUs, summing to 48 s.", "Its runs, timed or not, include those on the perfect crystal, and the semilocal search for the defect's structures."]}}